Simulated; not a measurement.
{"formula": "MgGa4O7", "space_group": "C2/c", "property": "point defect", "of": {"defect": "Zn on Ga's site", "site": ["Ga", "8f", 0.1212, 0.4359, 0.7133]}, "method": {"name": "HSE06 supercell at one k-point, with the atoms held where r²SCAN left them after a search in PBEsol, and corrected for its size", "program": "VASP 6.6.1, with our DFT code for the band gap and the permittivities, and pydefect 0.10.1 for the correction", "known_error": "Only two deep acceptors' levels were checked, which were 0.06 and 0.13 eV deeper than measured; it binds localised holes less deeply than our study in r²SCAN, by up to 2 eV in the widest gaps."}, "notes": ["This Zn has no valence electron left to give once the defect's charge is −1, so at +1 the further holes are on the host's atoms. Only the nearest neighbours are listed, so longer bonds may be left out.", "The remaining notes are on the crystal's structure and ground state.", "The gap in r²SCAN is typically 20 to 30% too narrow, by our tests."], "caution": "Some of these results are doubtful; see the notes after them.", "structure": {"cell": {"a": 12.581, "b": 8.856, "c": 5.471, "beta": 104.97}, "sites": [["Mg", "4e", 0, 0.2194, 0.25], ["Ga", "8f", 0.1212, 0.4359, 0.7133], ["Ga", "8f", 0.1465, 0.0836, 0.8319], ["O", "4e", 0, 0.4541, 0.25], ["O", "8f", 0.1014, 0.2414, 0.6141], ["O", "8f", 0.1053, 0.0849, 0.1302], ["O", "8f", 0.1994, 0.4364, 0.0553]], "relaxed_in": "r²SCAN", "starting_structure": "a guess, made by putting other elements into another crystal's structure, and relaxing or resizing it with learned potentials"}, "values": {"host_band_gap_eV": 4.5, "stable_charges": [1, 0, -1], "transition_levels": [{"charges": "+1/0", "above_valence_band_eV": 0.9, "below_conduction_band_eV": 3.61}, {"charges": "0/-1", "above_valence_band_eV": 1.05, "below_conduction_band_eV": 3.46}]}, "ground_state": {"method": "r²SCAN", "program": "our DFT code", "energy_above_hull_meV_per_atom": 41, "magnetic_order": "none"}, "notes_on_the_results": {"notes": ["Charges from +1 to −1 were calculated, in a supercell of 96 atoms whose images lie 10.4 Å apart. There, at one mean-value k-point, away from Γ, VASP relaxed 13 defect structures with PBEsol, and then, with r²SCAN, the best at each charge that the defect held. A relaxation stops, often at its first step in the second functional, once it is predicted to gain under 4 meV more in the first or 8 meV in the second, and that gain is counted. One that runs out of steps may have up to 50 meV left. The size correction (after Kumagai and Oba) uses a static permittivity of 6 to 26 by axis. Of two sites it is on the one that is lowest at a charge of −1, by 0.29 eV in PBEsol. Its other charges were started only there, and on another site its levels may differ.", "VASP then ran HSE06 on three of the defect's structures and on the perfect cell, with the atoms held. Those are the states that were stable in r²SCAN or might become so, and the hybrid hasn't tested any other charge. The valence-band top is the perfect cell's highest level, moved by r²SCAN's step from its k-point to the true top, and the gap of 4.5 eV is HSE06's by our DFT code.", "As the Fermi level rises through the gap, the defect's charge goes from +1 to 0, then −1. (+1/0) lies 0.90 eV above the valence-band top and 3.61 eV below the conduction-band bottom. (0/−1) lies 1.05 eV above the valence-band top and 3.46 eV below the conduction-band bottom.", "Counting from the valence-band top, the study from r²SCAN's energies, in the same gap, has (+1/0) unsettled at 0.04 eV; (0/−1) at 1.67 eV. That study's energy at a charge of 0 isn't plain r²SCAN's, whose self-interaction tends to spread a carrier. The trapped hole's energy is taken from its orbital, as calculated in the same structure without that carrier.", "At a charge of −1, it has 4 O at 1.88 to 1.99 Å, where Ga had 4 O at 1.80 to 1.88 Å. At a charge of 0, with one unpaired electron and 80% of the atoms' spin on one O, it has 4 O at 1.91 to 1.95 Å, where Ga had 4 O at 1.80 to 1.88 Å. At a charge of +1, it has 4 O at 1.87 to 2.04 Å, where Ga had 4 O at 1.80 to 1.88 Å (of which 1 O is now 2.55 Å away), and lies 0.5 Å off the site, and one O atom has moved 1.4 Å off its site, and two O have formed a bond of 1.50 Å.", "At a charge of +1, HSE06 leaves a force of 1.0 eV/Å, net of any in the perfect cell, on an atom, so that state might gain up to some tenths of an eV by relaxing. With self-interaction taken out, the study in r²SCAN traps a hole 1.67 eV from the valence-band top, at a charge of 0. Methods can differ by half an eV or more on such a carrier, even on one structure.", "The charge 0 is stable by only 0.08 eV, which is within this method's error, so it may not be stable at all. In the study in r²SCAN, the last hole at a charge of +1 is bound hardly more deeply, if at all, than one that traps itself in the perfect crystal, which gains 0.90 eV with its self-interaction avoided. So it may belong or pass to the host, and that charge may not be stable. HSE06 often makes so wide a gap too narrow, by a few tenths of an eV or, in the widest, by over 2 eV, so levels may lie further from one edge or both than is given, and one just inside the true gap may be missed."]}, "run_times": {"this_property": ["Our DFT code, r²SCAN single point (24 atoms, 36 k-points): 10 s on 4 vCPUs (Intel Xeon).", "Our DFT code, HSE06 single point with band energies (24 atoms, 30 k-points, bands at 2 k-points): 93 s on 16 vCPUs (Intel Xeon).", "Our DFT code, r²SCAN single point with band energies (24 atoms, 64 k-points, bands at 4 k-points): 21 s on 4 vCPUs (Intel Xeon).", "Our DFT code, r²SCAN DFPT Γ-point phonons, permittivity and Born charges with their ground state (24 atoms, 36 k-points, further k-points of its own for the field's response): 65 s on 16 vCPUs (AMD EPYC).", "pydefect, finite-size charge corrections, 21 runs: 2 to 5 s each on 4 vCPUs (AMD EPYC), summing to 61 s.", "Its runs, timed or not, include those on the perfect crystal, and the semilocal search for the defect's structures."]}}